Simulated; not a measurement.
{"formula": "YZr2Zn", "space_group": "P4mm", "property": "Bader charges", "method": {"name": "r²SCAN, with Bader's analysis of an all-electron density by linearised augmented plane waves (LAPW), on the structure that was relaxed by PAW", "program": "The DFT code, after a first analysis in the DFT code", "known_error": "LAPW is used since a first analysis by PAW showed a very flat density between the atoms. There a small change of the density can create, remove or multiply the electrons outside the atoms, and the DFT code warns that even a small error or strain can change an atom's charge by over 1 e. We give no figure for LAPW's own error, and these values are for one functional, one volume and one k-mesh, and for its default basis. A larger basis can still change or remove a faint maximum."}, "notes": ["Sites are numbered by element in the order of the structure's list, and are given only where an element's atoms differ by 0.05 e or more.", "A Bader charge is not an oxidation state: in a salt it's usually smaller, and in an alloy it also counts how the atoms share the space.", "Our own script averages the atoms' charges, and gives any maximum of the density on a bond between two like atoms of a non-metal or metalloid to those atoms.", "Electrons between the atoms, as in an electride, count as an atom's unless the density has a maximum there."], "caution": "The crystal's structure or ground state is in some doubt; see the notes after the results.", "structure": {"cell": {"a": 3.352, "c": 8.238}, "sites": [["Y", "1a", 0, 0, 0], ["Zr", "1a", 0, 0, 0.4402], ["Zr", "1b", 0.5, 0.5, 0.6922], ["Zn", "1b", 0.5, 0.5, 0.2397]], "relaxed_in": "r²SCAN", "starting_structure": "a calculated one from the Alexandria database"}, "values": {"mean_charges_e": {"Y": 1.17, "Zr": 0.16, "Zn": -1.35}, "charges_of_unlike_sites_e": {"Zr1": 0.63, "Zr2": -0.3}, "mean_basin_volumes_Å3": {"Y": 19.3, "Zr": 24.2, "Zn": 24.1}, "electrons_outside_the_atoms_per_formula_unit": 0.14}, "ground_state": {"method": "r²SCAN", "program": "dft", "energy_above_hull_meV_per_atom": 80, "magnetic_order": "ferromagnetic", "kind_of_order_is_decided_in_this_method": false}, "notes_on_the_results": {"notes": ["The density has maxima away from the nuclei, whose 0.14 electrons per formula unit belong to no atom.", "Those maxima are faint: on the way to a nearby nucleus the density falls by at most 0.15%. The charges of a formula unit's atoms add up to the electrons outside the atoms, and so depend on them too.", "No other run in this record confirms LAPW's figures.", "The LAPW run was spin-polarised, and its cell of 4 atoms ended with an absolute magnetisation of 0.75 μB, for the first analysis's 0.74. Its warning lost_moment compares with the moments that it began with.", "The remaining notes are on the crystal's structure and ground state.", "The magnetic order is undecided, since the lowest states are too close to rank with confidence. DFT often gives a metal weak moments that the real one lacks, so this one's may not be real."]}, "run_times": {"this_property": ["r²SCAN single point with Bader charges (4 atoms, 2,312 k-points, spin-polarised): 2.3 min on 4 vCPUs (Intel Xeon).", "r²SCAN all-electron LAPW single point with Bader charges (4 atoms, 2,312 k-points, spin-polarised): 23 min on 4 vCPUs (Intel Xeon).", "Together these used 1.7 vCPU-hours."]}}